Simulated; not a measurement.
{"formula": "NaCdZn2F8", "space_group": "I-4", "property": "band gap", "method": {"name": "HSE06, without phonons or spin–orbit coupling", "program": "dft", "known_error": "We have no test on such magnets, and in our tests on 44 magnetic insulators of 3d metals HSE06 missed the measured gap by 0.7 eV on average."}, "notes": ["The least direct gap is taken within one spin.", "HSE06's band edges were sought on its k-mesh, at points where the ground state's bands lie at or near their edges, and where its own levels pointed to a narrower gap. So a place that symmetry doesn't fix is usually taken from those bands, and is only rough.", "Coordinates of k are in the reciprocal axes of the conventional cell.", "The remaining notes are on the crystal's structure and ground state.", "Without a U, r²SCAN can turn an insulating oxide or halide with moments into a metal.", "r²SCAN can give a metal moments that are too large, or that the real one lacks, and can choose the wrong order."], "structure": {"cell": {"a": 5.245, "c": 10.768}, "sites": [["Na", "2a", 0, 0, 0], ["Cd", "2c", 0, 0.5, 0.25], ["Zn", "2b", 0, 0, 0.5], ["Zn", "2d", 0, 0.5, 0.75], ["F", "8g", 0.1778, 0.2582, 0.4153], ["F", "8g", 0.189, 0.7548, 0.8319]], "relaxed_in": "r²SCAN", "starting_structure": "a calculated one from the Alexandria database"}, "values": {"band_gap_eV": 0.12, "gap_type": "indirect", "valence_top_at": "near k = (0.4, 0.1, 0)", "conduction_bottom_at": "zone-boundary point k = (0, 0, 1)", "least_direct_gap_eV": 0.28, "least_direct_gap_at": "zone-boundary point k = (0, 0, 1)", "sizes_of_the_largest_moments_within_atomic_spheres_μB": {"Zn": 0.18, "F": 0.16}}, "ground_state": {"method": "r²SCAN", "program": "dft", "energy_above_hull_meV_per_atom": 72, "band_gap_eV": 0.0, "magnetic_order": "ferromagnetic", "kind_of_order_is_decided_in_this_method": false}, "notes_on_the_results": {"notes": ["Both edges belong to the minority spin.", "The remaining notes are on the crystal's structure and ground state.", "The ground state's Fermi level lies about 0.2 eV below a gap of about 5.0 eV, with 1 hole between them for every 12 atoms."]}, "run_times": {"this_property": ["HSE06 single point with band energies, 2 runs (12 atoms, 5×5×5 k-mesh, spin-polarised): 43 s (bands at 3 k-points) and 2.0 min (bands at 8 k-points) on 16 vCPUs."]}}